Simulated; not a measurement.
{"formula": "CdSe", "space_group": "P6_3mc", "property": "the optical frequencies, with the atoms that move in each", "method": {"name": "lattice dynamics at Γ, starting from the crystal as relaxed in RPBE", "program": "our DFT code", "run_in": "RPBE", "as_run": ["Our DFT code calculated the vibrations at Γ by perturbation theory in RPBE, for the relaxed crystal."], "in_general": "The harmonic frequencies at the zone centre of the primitive cell are calculated in the ground state's own method and magnetic order, for a metal or an insulator. They leave out the longitudinal shift, anharmonicity and the rest of the zone, so they can't show that a crystal is stable. Against 15 or more crystals' measurements, r²SCAN's and HSE06's highest frequency was typically 2 or 3% off, more if soft. Our DFT code gives the force constants, or VASP the forces on displaced atoms, from which our own scripts take them. The scripts impose the crystal's symmetry and the acoustic sum rule, and find the modes."}, "notes": ["Our DFT code calculated the vibrations at Γ by perturbation theory in RPBE, for the relaxed crystal."], "values": {"lowest_optical_vibration_at_Γ_in_cm⁻¹": 36, "highest_vibration_at_Γ_without_the_longitudinal_shift_in_cm⁻¹": 164}, "structure": {"cell": {"a": 4.445, "c": 7.254}, "sites": [["Cd", "2b", "1/3", "2/3", 0], ["Se", "2b", "1/3", "2/3", 0.3759]], "relaxed_in": "RPBE", "starting_structure": "a measured one from the Crystallography Open Database"}, "notes_on_the_results": {"notes": ["Optical vibrations at Γ in cm⁻¹, each with the element that has the largest share of its kinetic energy: 36 (×2, 67% Cd), 114 (89% Cd), 142 (59% Se), 146 (×2, 59% Se), 148 (×2, 67% Se), 164 (89% Se). In a polar crystal these are the transverse frequencies.", "Each element's frequency in cm⁻¹, if one of its atoms moved in every primitive cell, all in step, with the other atoms held, as a root mean square over sites and directions: Cd 97 and Se 124. The root mean square of all the frequencies at Γ, with the three acoustic ones as zero, is 111 cm⁻¹."]}, "run_times": {"this_calculation": ["Our DFT code, RPBE DFPT Γ-point phonons with their ground state (4 atoms, 405 k-points): 45 s on 4 vCPUs (Intel Xeon).", "Our DFT code, RPBE DFPT Γ-point phonons with their ground state (4 atoms, 1,352 k-points): 2.9 min on 16 vCPUs (Intel Xeon).", "Together these used 49 vCPU-minutes."]}}